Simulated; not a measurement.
{"material": "amorphous SiO₂/largely crystalline HfO₂ with an oxide layer of 50% B and 50% La", "family": "dipole layers between amorphous silica and largely crystalline hafnia", "design": {"dopant": "B", "codopant": "La", "share": 50}, "added_cations_1e14_per_cm2": {"B": 3.63, "La": 3.63}, "method": "Learned potentials made this structure. NEP89 quenched the two films, and PET-MAD relaxed them, and then, with every mass set to 25 u, melted the middle of the stack at 5000 K, held it at 3200 K for 4.5 ps, cooled it to 1400 K in 9 ps and then to 100 K, and relaxed it. r²SCAN at 500 eV (PAW, Γ point, dipole correction) then relaxed it for up to 12 steps, towards 0.12 eV/Å. Atoms tagged 0 stayed where the potentials put them, and those tagged 2 moved as one body. The undoped stacks' and crystalline oxides' values were calculated beforehand in the DFT code, with the same PAW files. A threshold shift is the vacuum step of a blank, which is the same stack with a layer of HfO₂, less this stack's.", "check_against_measurements": "This method missed its check: for six elements, differences between mean shifts were 0.32 V off, where 0.25 was allowed and predicting no change gives 0.44. That supports a large change's direction, and not its size. The other quantities are unchecked.", "limits": "There is no silicon channel, gate metal or fixed charge, and the layer was put at the interface by hand. The potentials have no explicit long-range electrostatics. PET-MAD's energies favour large dipoles more than r²SCAN's do, so it probably exaggerates differences between layers. The slab's free faces can set its gap. The melt's height is fixed by an assumed volume for each oxide, which the added thickness mostly repeats.", "note": "This is one small glass. Its step scatters from glass to glass by 0.6 to 1.2 V, depending on the layer, so only the mean of many is a prediction. A state's shares are as the DFT code divides it among the atoms, and another division would give other shares.", "zero_of_the_shifts": "The blank only adds HfO₂ to HfO₂, which should shift nothing, yet its vacuum step lies 0.26 ± 0.05 V from that of the stack with no layer, for an unknown cause. So the zero of these shifts is unsure by about that much, and those from the blank were mostly more negative than the measured ones.", "threshold_shift_of_all_cells_V": {"mean": -0.439, "standard_error": 0.071, "cells": 127, "mean_from_the_stack_with_no_layer": -0.179}, "r2SCAN": {"vacuum_step_hafnia_less_silica_eV": -1.718, "slab_gap_eV": 3.816, "highest_filled_state_shares": {"O": 0.94, "Si": 0.04, "Hf": 0.0, "La": 0.01, "B": 0.0}, "lowest_empty_state_shares": {"O": 0.4, "Si": 0.0, "Hf": 0.6, "La": 0.0, "B": 0.0}, "threshold_shift_V": 0.428, "largest_force_left_eV_per_angstrom": 0.103, "dopants": {"B": {"effective_coordination_number": 2.7, "oxygen_bond_angstrom": 1.347, "share_of_its_oxygens_on_Si": 0.18, "share_of_its_oxygens_on_Hf": 0.45}, "La": {"effective_coordination_number": 5.19, "oxygen_bond_angstrom": 2.403, "share_of_its_oxygens_on_Si": 0.35, "share_of_its_oxygens_on_Hf": 0.41}}, "Si_O_Si_bridges": 45, "oxygens_on_one_Si": 6, "O_O_bonds": 0}, "structure_from_the_learned_potentials": {"cell_angstrom": [10.5, 10.5, 29.0], "elements": "O O O Si O Si Si Si Si O O O Si O O Si O O Si O Si O O Si O Si O Si O Si O O O O O Si O O Si O Si O O O O O O Si O O O O O O O Si O Si Si Si Si O Si O O O O O Si O O O O Hf O Hf Hf O O O O O O O O O Hf Hf O O O Hf O Hf O O O O Hf O Hf O O O Hf O Hf Hf O O O O Hf Hf Hf O Hf Hf O Hf O O O Hf Hf Hf O O O Hf O Hf O O O O O O O O Hf O O O La O La O B O O O O B O La O B O La O O O B", "tags": "10100111100101111100001100001000111111010101001000010001111010110101010022122122122221112121112222212211211121221221111211112212122111212111122211111111111111111111", "positions_angstrom": [[2.731, 5.445, 10.124], [8.64, 5.703, 7.489], [2.431, 9.817, 8.99], [5.654, 4.928, 6.679], [6.681, 10.021, 8.789], [5.99, 0.956, 9.049], [0.63, 3.566, 11.771], [2.496, 6.529, 11.333], [1.594, 4.801, 9.189], [6.353, 4.644, 8.126], [8.553, 8.902, 7.371], [0.578, 2.011, 12.147], [1.719, 0.686, 8.47], [8.395, 0.906, 11.969], [4.342, 4.008, 13.927], [9.243, 10.08, 11.482], [4.586, 0.997, 9.887], [0.358, 10.084, 11.734], [2.967, 1.622, 5.901], [2.766, 3.223, 5.59], [8.082, 9.222, 8.868], [2.188, 3.916, 7.959], [6.583, 8.608, 13.673], [1.358, 0.824, 11.4], [8.873, 7.211, 5.342], [7.969, 4.474, 8.336], [9.904, 9.843, 5.33], [2.728, 4.519, 6.544], [9.728, 4.212, 12.198], [0.227, 0.651, 5.871], [0.451, 7.987, 6.712], [4.494, 1.259, 5.408], [7.286, 3.348, 12.039], [9.14, 9.914, 9.862], [8.313, 4.572, 9.921], [3.231, 8.43, 9.185], [1.307, 1.35, 9.858], [7.484, 7.822, 9.499], [8.563, 2.838, 5.948], [2.918, 0.708, 11.883], [8.208, 5.837, 5.918], [7.006, 1.83, 9.965], [2.876, 1.287, 7.495], [5.654, 1.336, 12.226], [8.455, 3.114, 7.562], [5.592, 3.574, 5.814], [1.063, 6.604, 12.004], [9.53, 8.482, 6.158], [0.432, 0.506, 7.487], [6.58, 5.996, 5.871], [1.726, 0.815, 5.209], [2.81, 7.962, 10.687], [4.114, 5.325, 6.805], [0.811, 6.047, 8.498], [7.326, 1.817, 5.533], [8.26, 4.558, 11.55], [5.732, 6.732, 11.282], [4.251, 1.535, 11.385], [6.058, 7.952, 10.328], [1.43, 6.865, 7.246], [7.099, 1.809, 11.584], [1.761, 5.754, 6.095], [3.431, 4.209, 12.634], [0.72, 3.889, 10.186], [8.563, 4.352, 5.262], [3.583, 5.854, 12.417], [5.712, 1.647, 7.646], [4.846, 8.354, 9.279], [5.797, 2.002, 6.076], [8.556, 8.893, 12.36], [2.737, 7.598, 7.876], [9.898, 2.016, 5.567], [8.175, 3.107, 21.978], [9.649, 10.106, 23.362], [2.988, 10.251, 18.764], [9.651, 3.106, 23.362], [1.812, 8.356, 22.259], [7.317, 8.36, 20.143], [0.445, 4.854, 23.73], [2.925, 6.606, 21.975], [7.942, 5.856, 12.436], [5.646, 6.608, 21.781], [8.504, 1.357, 23.791], [3.253, 4.856, 23.789], [8.173, 6.609, 21.979], [0.832, 9.589, 17.48], [2.848, 3.119, 19.372], [2.816, 9.694, 16.935], [0.444, 8.357, 23.733], [8.356, 9.533, 17.258], [5.645, 10.106, 21.781], [4.832, 10.282, 19.789], [3.042, 6.534, 18.59], [0.886, 6.562, 19.575], [0.398, 3.105, 21.774], [5.693, 1.356, 23.738], [2.927, 3.106, 21.974], [8.504, 8.358, 23.791], [4.399, 3.105, 23.365], [4.349, 1.81, 19.695], [7.062, 1.358, 22.266], [3.252, 1.357, 23.788], [6.125, 6.663, 18.237], [9.632, 5.283, 19.807], [7.064, 4.857, 22.265], [4.063, 0.296, 15.911], [4.818, 6.457, 19.761], [0.912, 10.186, 19.545], [0.396, 10.105, 21.776], [8.087, 3.043, 19.084], [0.396, 6.607, 21.776], [8.505, 4.859, 23.79], [8.116, 6.556, 19.446], [7.06, 8.358, 22.268], [1.814, 4.855, 22.259], [0.299, 4.756, 15.112], [1.207, 4.654, 16.743], [9.851, 8.15, 17.025], [9.63, 0.624, 19.429], [4.396, 10.106, 23.366], [8.238, 6.681, 17.367], [6.963, 1.677, 15.218], [4.356, 4.437, 19.718], [6.103, 3.104, 19.476], [1.813, 1.357, 22.258], [9.649, 6.607, 23.362], [4.469, 8.354, 20.088], [5.693, 4.856, 23.735], [2.688, 3.134, 17.395], [4.396, 6.605, 23.365], [5.648, 3.106, 21.78], [7.918, 10.073, 19.174], [1.696, 4.728, 20.149], [6.822, 5.101, 20.174], [3.251, 8.356, 23.787], [9.727, 7.958, 19.246], [0.444, 1.357, 23.73], [6.8, 1.06, 20.128], [6.003, 10.043, 18.209], [1.588, 1.544, 20.117], [9.858, 3.181, 19.697], [2.924, 10.107, 21.975], [8.173, 10.107, 21.978], [5.692, 8.356, 23.74], [10.068, 6.384, 13.646], [10.088, 8.065, 15.158], [5.891, 6.176, 13.519], [0.268, 3.425, 18.047], [7.142, 8.916, 12.487], [1.605, 8.365, 20.191], [1.823, 4.073, 12.733], [2.999, 5.623, 16.362], [3.511, 7.913, 16.688], [6.867, 6.83, 17.064], [7.131, 4.167, 14.911], [4.444, 2.748, 15.939], [6.392, 9.225, 11.372], [7.186, 2.923, 15.052], [3.888, 3.129, 11.472], [6.395, 9.725, 15.819], [6.404, 7.237, 15.891], [0.569, 6.428, 17.564], [5.73, 3.161, 17.592], [3.194, 6.658, 17.201]]}, "structure_after_r2SCAN": {"cell_angstrom": [10.5, 10.5, 29.0], "elements": "O O O Si O Si Si Si Si O O O Si O O Si O O Si O Si O O Si O Si O Si O Si O O O O O Si O O Si O Si O O O O O O Si O O O O O O O Si O Si Si Si Si O Si O O O O O Si O O O O Hf O Hf Hf O O O O O O O O O Hf Hf O O O Hf O Hf O O O O Hf O Hf O O O Hf O Hf Hf O O O O Hf Hf Hf O Hf Hf O Hf O O O Hf Hf Hf O O O Hf O Hf O O O O O O O O Hf O O O La O La O B O O O O B O La O B O La O O O B", "tags": "10100111100101111100001100001000111111010101001000010001111010110101010022122122122221112121112222212211211121221221111211112212122111212111122211111111111111111111", "positions_angstrom": [[2.775, 5.468, 10.075], [8.64, 5.703, 7.489], [2.42, 9.82, 8.986], [5.654, 4.928, 6.679], [6.681, 10.021, 8.789], [5.989, 0.956, 9.046], [0.629, 3.611, 11.794], [2.5, 6.546, 11.279], [1.608, 4.81, 9.185], [6.353, 4.644, 8.126], [8.553, 8.902, 7.371], [0.559, 2.048, 12.146], [1.719, 0.686, 8.47], [8.385, 0.917, 11.967], [4.357, 4.083, 13.892], [9.244, 10.109, 11.461], [4.583, 0.994, 9.885], [0.356, 10.119, 11.739], [2.967, 1.622, 5.901], [2.766, 3.223, 5.59], [8.082, 9.222, 8.868], [2.188, 3.916, 7.959], [6.578, 8.725, 13.641], [1.35, 0.866, 11.4], [8.873, 7.211, 5.342], [7.969, 4.474, 8.336], [9.904, 9.843, 5.33], [2.728, 4.519, 6.544], [9.729, 4.269, 12.201], [0.227, 0.651, 5.871], [0.451, 7.987, 6.712], [4.494, 1.259, 5.408], [7.298, 3.357, 12.038], [9.145, 9.934, 9.846], [8.322, 4.564, 9.915], [3.235, 8.444, 9.168], [1.312, 1.367, 9.853], [7.486, 7.828, 9.505], [8.563, 2.838, 5.948], [2.911, 0.749, 11.894], [8.208, 5.837, 5.918], [6.999, 1.839, 9.96], [2.876, 1.287, 7.495], [5.648, 1.354, 12.218], [8.455, 3.114, 7.562], [5.592, 3.574, 5.814], [1.043, 6.587, 11.895], [9.53, 8.482, 6.158], [0.432, 0.506, 7.487], [6.58, 5.996, 5.871], [1.726, 0.815, 5.209], [2.827, 7.994, 10.68], [4.114, 5.325, 6.805], [0.811, 6.047, 8.498], [7.326, 1.817, 5.533], [8.259, 4.574, 11.544], [5.693, 6.798, 11.28], [4.249, 1.558, 11.37], [6.049, 7.991, 10.308], [1.43, 6.865, 7.246], [7.094, 1.826, 11.575], [1.761, 5.754, 6.095], [3.437, 4.244, 12.599], [0.756, 3.911, 10.208], [8.563, 4.352, 5.262], [3.562, 5.885, 12.383], [5.712, 1.647, 7.646], [4.848, 8.376, 9.243], [5.797, 2.002, 6.076], [8.55, 8.898, 12.304], [2.737, 7.598, 7.876], [9.898, 2.016, 5.567], [7.863, 3.451, 21.9], [9.337, 10.45, 23.284], [2.686, 10.606, 18.624], [9.339, 3.45, 23.284], [1.5, 8.7, 22.181], [7.023, 8.711, 20.057], [0.133, 5.198, 23.652], [2.613, 6.95, 21.896], [7.91, 5.895, 12.379], [5.334, 6.952, 21.703], [8.192, 1.701, 23.713], [2.941, 5.2, 23.711], [7.861, 6.953, 21.9], [0.516, 9.854, 17.398], [2.548, 3.468, 19.295], [2.483, 9.995, 16.814], [0.132, 8.701, 23.655], [8.018, 9.753, 17.126], [5.333, 10.45, 21.703], [4.53, 10.63, 19.681], [2.721, 6.854, 18.511], [0.586, 6.894, 19.491], [0.086, 3.449, 21.696], [5.381, 1.7, 23.66], [2.615, 3.45, 21.896], [8.192, 8.702, 23.713], [4.087, 3.449, 23.286], [4.05, 2.156, 19.585], [6.75, 1.701, 22.188], [2.94, 1.701, 23.71], [5.828, 6.982, 18.187], [9.338, 5.614, 19.748], [6.752, 5.201, 22.186], [3.776, 0.541, 15.785], [4.499, 6.799, 19.682], [0.624, 10.517, 19.445], [0.084, 10.449, 21.697], [7.832, 3.359, 19.042], [0.084, 6.951, 21.698], [8.193, 5.203, 23.712], [7.819, 6.885, 19.379], [6.748, 8.702, 22.19], [1.502, 5.198, 22.181], [0.123, 4.959, 15.014], [0.976, 4.959, 16.667], [9.564, 8.398, 16.92], [9.33, 0.874, 19.287], [4.084, 10.45, 23.287], [7.936, 6.935, 17.295], [6.673, 1.886, 15.196], [4.055, 4.78, 19.65], [5.837, 3.445, 19.401], [1.501, 1.701, 22.18], [9.337, 6.951, 23.284], [4.156, 8.703, 19.985], [5.381, 5.2, 23.657], [2.476, 3.506, 17.316], [4.085, 6.949, 23.287], [5.336, 3.449, 21.702], [7.602, 10.39, 19.03], [1.394, 5.072, 20.09], [6.535, 5.422, 20.108], [2.939, 8.7, 23.709], [9.423, 8.237, 19.146], [0.132, 1.701, 23.652], [6.497, 1.378, 20.035], [5.687, 10.397, 18.09], [1.289, 1.874, 20.046], [9.595, 3.557, 19.644], [2.612, 10.45, 21.897], [7.861, 10.451, 21.9], [5.38, 8.7, 23.662], [9.984, 6.582, 13.507], [9.915, 8.24, 15.08], [5.86, 6.235, 13.506], [0.078, 3.736, 18.03], [7.133, 8.974, 12.447], [1.292, 8.706, 20.111], [1.841, 4.07, 12.756], [2.696, 6.024, 16.25], [3.307, 8.271, 16.674], [6.564, 7.059, 17.004], [7.107, 4.344, 14.842], [4.233, 2.923, 15.925], [6.386, 9.276, 11.331], [7.009, 3.106, 15.008], [3.899, 3.156, 11.451], [6.07, 9.902, 15.702], [6.072, 7.382, 15.817], [0.264, 6.708, 17.491], [5.517, 3.556, 17.525], [2.922, 7.01, 17.129]]}, "run_times": ["melt and quench of 2 cells with the learned potential PET-MAD, 64 runs (164 atoms): 2,577 to 6,967 s each on 4 vCPUs (AMD EPYC, Intel Xeon).", "r²SCAN relaxation, 128 runs (164 atoms): 108 to 1,309 s each on 16 vCPUs (AMD EPYC, Intel Xeon).", "HSE06 single point, 4 runs (164 atoms): 462 to 639 s each on 16 vCPUs (AMD EPYC)."]}